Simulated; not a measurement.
{"formula": "Ag3PS4", "space_group": "Pmn2_1", "property": "point defect", "of": {"defect": "interstitial H"}, "method": {"name": "HSE06 supercell at one k-point, with the atoms held where r²SCAN left them after a search in PBEsol, and corrected for its size", "program": "VASP 6.6.1, with our DFT code for the band gap and the permittivities, and pydefect 0.10.1 for the correction", "known_error": "Hydrogen's levels were 0.09 eV from measured ones on average in eight semiconductors."}, "notes": ["Charges from +1 to −1 were calculated, in a supercell of 48 atoms whose images lie 9.5 Å apart. There, at one mean-value k-point, away from Γ, VASP relaxed twelve defect structures with PBEsol, and then, with r²SCAN, the best at each charge that the defect held. A relaxation stops, often at its first step in the second functional, once it is predicted to gain under 4 meV more in the first or 8 meV in the second, and that gain is counted. One that runs out of steps may have up to 50 meV left. The size correction (after Kumagai and Oba) uses a static permittivity of 8.8 to 9.7 by axis.", "Only its likeliest places were calculated, so a lower one may have been missed. Only the nearest neighbours are listed, so longer bonds may be left out.", "The remaining notes are on the crystal's structure and ground state.", "r²SCAN puts Cu's and Ag's filled d levels too high, so such a compound's gap is typically 0.6 to 1.1 eV too narrow, and can close."], "structure": {"cell": {"a": 7.64, "b": 6.902, "c": 6.518}, "sites": [["Ag", "2a", 0, 0.1469, 0], ["Ag", "4b", 0.2245, 0.3006, 0.4476], ["P", "2a", 0, 0.806, 0.4711], ["S", "2a", 0, 0.0776, 0.6022], ["S", "2a", 0, 0.8084, 0.157], ["S", "4b", 0.2202, 0.6577, 0.5694]], "relaxed_in": "r²SCAN", "starting_structure": "a measured one from the Crystallography Open Database"}, "values": {"host_band_gap_eV": 2.24, "stable_charges": [1, -1], "transition_levels": [{"charges": "+1/-1", "above_valence_band_eV": 1.5, "below_conduction_band_eV": 0.74}]}, "ground_state": {"method": "r²SCAN", "program": "our DFT code", "energy_above_hull_meV_per_atom": 0, "magnetic_order": "none"}, "notes_on_the_results": {"notes": ["VASP then ran HSE06 on three of the defect's structures and on the perfect cell, with the atoms held. Those are the states that were stable in r²SCAN or might become so, and the hybrid hasn't tested any other charge. The valence-band top is the perfect cell's highest level, moved by r²SCAN's step from its k-point to the true top, and the gap of 2.2 eV is HSE06's by our DFT code.", "As the Fermi level rises through the gap, the defect's charge goes from +1 to −1. (+1/−1) lies 1.50 eV above the valence-band top and 0.74 eV below the conduction-band bottom. It takes more than one electron at once (negative U), and there the charge 0 lies 0.28 eV higher.", "Counting from the valence-band top, the study from r²SCAN's energies, in the same gap, has (+1/−1) at 1.40 eV.", "At a charge of +1, it has 1 S at 1.37 Å, and one Ag atom has moved 1.1 Å away from it. At a charge of −1, it has 1 P at 1.43 Å."]}, "run_times": {"this_property": ["Our DFT code, r²SCAN single point (16 atoms, 36 k-points): 15 s on 4 vCPUs (AMD EPYC).", "Our DFT code, HSE06 single point (16 atoms, 36 k-points): 75 s on 16 vCPUs (AMD EPYC).", "Our DFT code, r²SCAN single point with band energies (16 atoms, 54 k-points, bands at 4 k-points): 18 s on 4 vCPUs (AMD EPYC).", "Our DFT code, r²SCAN DFPT Γ-point phonons, permittivity and Born charges with their ground state (16 atoms, 48 k-points, further k-points of its own for the field's response): 1.9 min on 16 vCPUs (AMD EPYC).", "pydefect, finite-size charge corrections, 21 runs: 2 to 5 s each on 4 vCPUs, summing to 49 s.", "Its runs, timed or not, include those on the perfect crystal, and the semilocal search for the defect's structures."]}}